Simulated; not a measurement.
{"formula": "Pt3GaO8", "space_group": "R-3m", "property": "one free layer's structure and bands, and the energy to peel it off the crystal", "method": {"name": "r²SCAN+rVV10", "program": "dft", "known_error": "Layers with moments or a Hubbard U are all but untested against measurement, and in our tests of r²SCAN+rVV10 on others its exfoliation energies lay within the wide scatter of measurements for three crystals and 35% under the one measurement for a fourth, and of gapless layers only graphene has been compared, whose work function it put 0.3 eV too low."}, "notes": ["The layer's values leave out spin–orbit coupling.", "The free layer keeps the order of spins that it has within the crystal, and no other was tried.", "Without a Hubbard U, r²SCAN can turn an insulating oxide or halide with moments into a metal, so the real layer may have a gap.", "The shortest contact between the crystal's layers is O–O.", "The layer was relaxed with about 14 Å of vacuum between its images, keeping its symmetry, and wasn't tested for distortions or unstable vibrations. Its cell is converged to about 0.3% by its stress, with any steps made between relaxations in fixed cells.", "The space group and the ground state are the bulk crystal's, as are the sizes of the errors in the later notes, though their warnings about the method hold for the layer too.", "The remaining notes are on the crystal's structure and ground state.", "Without a U, r²SCAN+rVV10 can turn an insulating oxide or halide with moments into a metal.", "r²SCAN+rVV10 can give a metal moments that are too large, or that the real one lacks, and can choose the wrong order."], "caution": "Some of these results are doubtful; see the notes after them.", "structure": {"free_layer": {"layer_group_in_its_standard_setting": "p-3m1", "cell": {"a": 6.132, "b": 6.132, "gamma": 120.0}, "columns": ["element", "x", "y", "height_Å", "moment_within_its_sphere_μB"], "atoms": [["Pt", 0.0, 0.5, 0.0, 0.12], ["Pt", 0.5, 0.0, 0.0, 0.12], ["Pt", 0.5, 0.5, 0.0, 0.12], ["Ga", 0.0, 0.0, 0.0, 0.01], ["O", 0.6667, 0.3333, -0.962, 0.02], ["O", 0.1673, 0.3346, -0.942, 0.07], ["O", 0.1673, 0.8327, -0.942, 0.07], ["O", 0.6654, 0.8327, -0.942, 0.07], ["O", 0.3346, 0.1673, 0.942, 0.07], ["O", 0.8327, 0.1673, 0.942, 0.07], ["O", 0.8327, 0.6654, 0.942, 0.07], ["O", 0.3333, 0.6667, 0.962, 0.02]], "relaxed_in": "r²SCAN+rVV10"}, "bulk_crystal": {"cell": {"a": 6.154, "c": 12.693}, "sites": [["Pt", "9d", 0.5, 0, 0.5], ["Ga", "3b", 0, 0, 0.5], ["O", "6c", 0, 0, 0.2421], ["O", "18h", 0.166, 0.834, 0.0934]], "relaxed_in": "r²SCAN+rVV10", "starting_structure": "a calculated one from the Alexandria database"}}, "values": {"exfoliation_energy_meV_per_Å2": 26.2, "exfoliation_energy_meV_per_atom": 72, "exfoliation_energy_from_a_better_stacking_meV_per_Å2": 27.6, "layer_band_gap_eV": 0.0, "layer_states_at_fermi_level_per_eV_per_atom": 0.47, "layer_gap_of_one_spin_eV": 2.66, "layer_work_function_eV": 7.67, "layer_magnetic_order": "ferromagnetic", "layer_net_moment_μB_per_formula_unit": 1.0, "layer_thickness_between_outermost_nuclei_Å": 1.92, "layer_strain_when_freed_percent": -0.4, "layer_spacing_in_the_crystal_Å": 4.23, "shortest_contact_between_layers_Å": 2.94}, "ground_state": {"method": "r²SCAN+rVV10", "program": "dft", "energy_above_hull_meV_per_atom": 134, "magnetic_order": "ferromagnetic", "kind_of_order_is_decided_in_this_method": false}, "notes_on_the_results": {"notes": ["By an estimate from runs of rigid layers, the crystal would gain 1.4 meV/Å² by sliding its layers to another stacking.", "The layer is a half-metal, whose Fermi level lies in the gap of one spin.", "The remaining notes are on the crystal's structure and ground state.", "The crystal's relaxation began in space group C2/m with 12 atoms in the primitive cell, and ended within 0.03 Å of the higher symmetry of space group R-3m.", "The ground state's Fermi level lies about 0.2 eV below a gap of about 2.0 eV, with 1 hole between them for every 12 atoms."]}, "run_times": {"this_property": ["r²SCAN+rVV10 single point, 10 runs (12 atoms, spin-polarised): from 11 s (81 k-points, cell with vacuum) to 79 s (1,296 k-points) on 16 vCPUs (AMD EPYC), summing to 7.7 min.", "r²SCAN+rVV10 relaxation in a fixed cell, 3 runs (12 atoms, 81 k-points, spin-polarised, cell with vacuum): from 16 s (5 steps) to 19 s (4 steps) on 16 vCPUs (AMD EPYC), summing to 53 s.", "r²SCAN+rVV10 single point with band energies, 2 runs (12 atoms, 81 k-points, spin-polarised, cell with vacuum): 24 s (bands at 96 k-points) and 28 s (bands at 99 k-points) on 16 vCPUs (AMD EPYC).", "Together these used 2.5 vCPU-hours."]}}